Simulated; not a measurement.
{"formula": "Sr3Cd8Ge4", "space_group": "I4/mmm", "property": "surface energy and work function", "of": {"face": "(0 0 1)", "terminations": ["half a plane of Cd, with Sr at 1.46 Å beneath it as cut", "half a plane of Cd, with 2 Cd at 1.75 Å beneath it as cut"]}, "method": {"name": "r²SCAN on a slab", "program": "dft", "known_error": "In our r²SCAN tests, work functions were 0.2 eV too low on average and up to 0.7 (37 faces of 16 crystals), and five elements' mean surface energies within 21% of measurement; compounds' are untested."}, "notes": ["The surface stress is rough: in our test on one face of a metal, it went from 0.8 to 1.9 N/m with the mesh and the thickness.", "The cut leaves half of one plane on each side, and a face that ends in a whole plane can have very different values.", "The cut breaks 29.4 Sr–Cd (3.51 to 3.92 Å), 9.8 Cd–Cd (2.86 Å) and 2.5 Cd–Ge (2.65 Å) bonds per nm², for the two new faces together.", "The slab's two sides differ, so its energy and stress are their means, and any pair of numbers is in the order of the terminations.", "The slab is bare and stoichiometric. A learned potential (PET-OMat) chose its cut and starting positions, from which r²SCAN relaxed it, with its middle held. A reconstruction may have been missed, and no other thickness was tried."], "values": {"mean_surface_energy_J_per_m2": 0.9, "work_function_eV": [3.55, 3.92], "mean_tensile_surface_stress_averaged_over_directions_N_per_m": 1.0, "outer_atoms_move_out_from_slab_middle_A": [{"Cd": 0.45}, {"Cd": -0.2}]}, "structure": {"cell": {"a": 4.516, "c": 35.941}, "sites": [["Sr", "2a", 0, 0, 0], ["Sr", "4e", 0, 0, 0.3291], ["Cd", "4d", 0, 0.5, 0.25], ["Cd", "4e", 0, 0, 0.1303], ["Cd", "8g", 0, 0.5, 0.0816], ["Ge", "4e", 0, 0, 0.2039], ["Ge", "4e", 0, 0, 0.4651]], "relaxed_in": "r²SCAN", "starting_structure": "a calculated one from the Open Quantum Materials Database", "slab": {"atoms": 30, "thickness_A": 18.0, "surface_cell": {"a": 4.52, "b": 9.03, "gamma": 90.0}}}, "ground_state": {"method": "r²SCAN", "program": "dft", "energy_above_hull_meV_per_atom": 0, "magnetic_order": "none"}, "notes_on_the_results": {"notes": ["Another cut of this face gives 0.82 J/m², as the mean of its two sides."]}, "run_times": {"this_property": ["The learned potential PET-OMat, first guess at the structure, which DFT may not use (15 atoms): 10 s on 4 vCPUs (AMD EPYC).", "The learned potential PET-OMat, screening and relaxations of candidate slabs, 3 runs (at most 112 atoms): from 57 s (1 face) to 4.9 min (13 faces) on 16 vCPUs (AMD EPYC), summing to 7.5 min.", "r²SCAN relaxation in a fixed cell, 5 runs (cell with vacuum): from 15 s (15 atoms, 64 k-points, 4 steps) to 3.2 min (90 atoms, 8 k-points, 5 steps) on 16 vCPUs (AMD EPYC), summing to 8.8 min.", "r²SCAN single point, 9 runs: from 34 s (15 atoms, 576 k-points) to 3.7 min (15 atoms, 621 k-points) on 16 vCPUs, summing to 18 min.", "r²SCAN single point (15 atoms, 144 k-points, cell with vacuum): 43 s on 4 vCPUs (AMD EPYC).", "Together these used 9.3 vCPU-hours.", "These runs were for 5 cuts of its faces together."]}}